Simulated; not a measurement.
{"material": "amorphous La₂Hf₂O₇", "defect": "Mo in place of Hf", "method": "These results are calculated by density functional theory, in the hybrid HSE06 unless a key names another functional. The film is modelled by 6 periodic cells, with no surface, which were chosen from 8 for a low energy and a wide gap. First the learned potential PET-MAD-S 1.6 quenched them from the melt at about 80 K/ps, with springs to keep hot anions from pairing. r²SCAN then aged each by keeping whichever of over 100 local disturbances lowered it, and r²SCAN+rVV10 relaxed it to zero stress. Plain r²SCAN then relaxed its atoms once more. Each site is a random Hf atom of a cell. The film only relaxes about the defect, and isn't melted or annealed with it, so an impurity that was there during growth may be bonded otherwise. Our plane-wave PAW DFT code relaxed each charge at fixed volume and spin, first in r²SCAN (500 eV) from distorted starts and from the neighbouring charges' structures, and then in HSE06 (450 eV) from the best of those, at Γ. Spin–orbit coupling and zero-point motion are left out. Charged cells have Kumagai and Oba's correction, and vertical levels that of Gake et al., both in our own code, with the film's dielectric constants from perturbation theory in r²SCAN, at Γ in one to three of its cells.", "known_error": "In our tests, mostly on vacancies, H and main-group guests in oxides and nitrides, a site's thermodynamic level in HSE06 moved by 0.05 eV in VASP at the same structures (root mean square), by 0.2 in a cell four times as large, and by 0.2 with 60% more starts, which moved a mean of six sites by 0.1. Most hardly moved, and a few by 1 eV or more. Those starts moved HSE06's vertical levels by 0.4 eV, and formation energies in both HSE06 and r²SCAN by 0.2, apart from two sites in Si₃N₄. Where we compared them, HSE06's gaps of such cells lay from about 1.5 eV under measured ones (SiO₂ and AlN) to about 1 over (Nb₂O₅), so whether a level near an edge is in a real film's gap isn't settled.", "check_against_measurements": "In HSE06, eleven vertical levels in amorphous oxides were 0.9 eV from measured absorption, photoemission and detrapping energies (root mean square), which misses our bar of 0.6, though an absorption also has the attraction that these leave out. The error in a change was 1.2 eV, against 2.1 for predicting none. HSE06's thermodynamic levels in two silicate glasses failed against redox potentials in melts: under 80% of pairs were in order, and changes were worse than predicting none. A melt compensates each charge and these cells don't, and the errors follow the defect's charge, by about 1 eV for each unit.", "definitions": "A level is the Fermi level at which two relaxed charges are equal in energy, whatever barrier lies between them. A vertical level keeps the atoms of its first charge, and has no attraction between electron and hole. Each method's edges are its own highest filled and lowest empty levels of the same cell with nothing added. They can be tail states, and they and the film's own traps can lie on the miscoordinated atoms that a fast quench leaves. U is the level at which a charge gains an electron less that at which it loses one. It is given only at sites where every carrier is on or beside the defect, and the spin on the Mo changes in both steps with no bond between anions made or broken, so its mean needn't be the difference of the mean levels. A carrier counts as spread if under about half of it lies in a sphere of 15 atoms' volume. So small a cell can't hold a shallow, hydrogen-like state. A state with no unpaired electron is spin-restricted. Each method has its own state of each charge, which is the lowest that it found, except that one with a spread carrier has to be 0.7 eV lower to count, and one with a carrier trapped elsewhere 0.5 eV. Charges that weren't tried can be lower, as the film itself can trap further carriers. A bond is any contact within 0.45 Å of the covalent radii's sum that no third atom bridges at over 80°. Formation energies have the Fermi level at the method's own valence edge, and exchange atoms with bcc Mo and hcp Hf. They leave out what the glass itself gained, where undoing the defect shows a gain. If the Mo held all the change, its formal valence would be the charge plus 4. An atom's spin or share is that in its Voronoi cell.", "charges_tried": ["+2", "+1", "0", "−1"], "site": "2 of 6", "place_angstrom": [2.29, 0.39, 5.08], "bonds_of_the_Hf_that_was_there_in_r2scan": "O at 1.98, O at 2.05, O at 2.10, O at 2.10, O at 2.13, O at 2.15 Å", "the_host_cells_atoms_by_number_of_bonds_in_r2scan": {"Hf": {"5": 1, "6": 17, "7": 2}, "La": {"6": 1, "7": 10, "8": 9}, "O": {"3": 13, "4": 55, "5": 2}}, "structure_before_relaxing_made_from_the_r2scan_host": {"lattice_angstrom": [[11.857, -0.414, -0.099], [-0.416, 11.596, -0.217], [-0.102, -0.222, 11.508]], "positions_angstrom": {"Hf1": [1.47, 8.93, 4.31], "Hf2": [7.55, 11.41, 9.26], "Hf3": [8.25, 9.56, 6.83], "Hf4": [4.91, 8.23, 5.99], "Hf5": [11.11, 3.63, 7.07], "Hf6": [2.68, 2.45, 7.59], "Hf7": [8.72, 3.78, 10.34], "Hf8": [5.84, 8.78, 2.05], "Hf9": [3.91, 6.33, 3.32], "Hf10": [2.47, 0.66, 10.66], "Hf11": [2.04, 5.89, 6.21], "Hf12": [1.35, 3.38, 4.1], "Hf13": [3.97, 5.89, 11.33], "Hf14": [1.48, 6.65, 9.42], "Hf15": [10.89, 9.5, 9.53], "Hf16": [10.26, 7.0, 11.41], "Hf17": [7.69, -0.51, 4.3], "Hf18": [4.22, 3.43, 1.7], "Hf19": [9.77, 8.72, 3.21], "La20": [5.21, -0.06, 6.84], "La21": [10.74, 7.18, 7.08], "La22": [10.96, 1.38, 10.07], "La23": [7.7, 6.03, 5.31], "La24": [7.95, 2.4, 7.23], "La25": [4.32, 0.1, 2.28], "La26": [1.73, 8.95, 0.97], "La27": [7.31, 5.66, 1.47], "La28": [10.96, 5.64, 3.89], "La29": [11.07, 0.12, 6.3], "La30": [4.85, 9.31, 10.22], "La31": [5.19, 2.8, 4.82], "La32": [0.51, 0.69, 2.02], "La33": [8.5, 10.74, 0.86], "La34": [9.25, 2.46, 13.62], "La35": [2.11, 9.68, 7.72], "La36": [7.42, 7.18, 9.24], "La37": [0.96, 4.46, 0.63], "La38": [5.74, 2.06, 10.44], "La39": [5.1, 4.9, 7.87], "O40": [9.47, 7.31, 1.72], "O41": [0.18, 6.56, 11.34], "O42": [2.83, 4.45, 7.37], "O43": [2.36, 5.15, 4.14], "O44": [7.68, 3.36, 12.08], "O45": [3.18, 9.29, 5.47], "O46": [6.01, 6.85, 7.01], "O47": [8.44, 7.58, 7.09], "O48": [0.46, 4.56, 5.57], "O49": [6.06, 12.42, 8.31], "O50": [9.37, 10.76, 10.06], "O51": [0.77, 7.41, 5.57], "O52": [10.29, 9.56, 7.52], "O53": [0.75, -0.14, 9.64], "O54": [4.74, 2.51, 7.17], "O55": [2.75, 0.4, 7.08], "O56": [2.85, 7.63, 10.77], "O57": [10.05, 2.2, 6.11], "O58": [8.96, -0.02, 7.62], "O59": [8.43, 0.64, 2.88], "O60": [0.64, 10.4, 5.58], "O61": [9.88, 5.11, 6.14], "O62": [6.47, 9.71, 5.75], "O63": [8.68, 4.9, 3.2], "O64": [0.57, 1.38, 4.38], "O65": [9.73, 7.69, 9.58], "O66": [5.12, 4.34, 0.11], "O67": [0.5, 8.48, 9.04], "O68": [8.51, 1.71, 10.03], "O69": [-0.65, 9.48, 0.07], "O70": [7.18, 9.48, 8.64], "O71": [-0.2, 3.97, 2.82], "O72": [-0.09, 8.36, 3.09], "O73": [9.03, 10.28, 4.98], "O74": [2.38, 5.06, 10.33], "O75": [3.85, 6.52, 5.47], "O76": [6.32, 11.29, 10.86], "O77": [8.59, 5.75, 10.93], "O78": [9.68, 7.43, 4.75], "O79": [12.14, 5.31, 7.94], "O80": [10.36, 10.38, 2.35], "O81": [3.57, -0.82, 9.81], "O82": [5.65, 10.54, 3.06], "O83": [0.52, 2.46, 7.78], "O84": [4.5, 9.31, 7.7], "O85": [6.87, 8.73, 0.28], "O86": [2.62, 2.49, 5.44], "O87": [9.87, 3.48, 8.65], "O88": [2.58, 7.15, 7.83], "O89": [4.27, 9.59, 1.01], "O90": [10.33, 0.79, 12.39], "O91": [1.82, 11.26, 0.56], "O92": [6.94, 0.99, 5.46], "O93": [1.8, 10.71, 3.19], "O94": [10.45, 3.43, 11.41], "O95": [7.0, 3.92, 9.13], "O96": [7.82, 9.27, 2.79], "O97": [5.08, 6.91, 1.48], "O98": [4.06, 1.74, 0.41], "O99": [5.15, 4.68, 3.15], "O100": [6.73, 4.14, 6.11], "O101": [5.57, 7.63, 3.92], "O102": [2.45, 2.71, 2.51], "O103": [5.44, 2.16, 2.59], "O104": [2.64, 7.91, 2.95], "O105": [3.31, 2.07, 9.43], "O106": [3.05, 5.3, 1.53], "O107": [5.27, 6.45, 9.89], "O108": [12.99, 1.82, -0.18], "O109": [3.8, 12.15, 4.46], "Mo110": [2.29, 0.39, 5.08]}}, "gap_in_hse06_ev": 5.18, "gap_in_r2scan_ev": 4.05, "levels": [{"charges": "+2/+1", "above_valence_edge_in_hse06_ev": 2.26, "below_conduction_edge_in_hse06_ev": 2.92, "above_valence_edge_in_r2scan_ev": 1.73}, {"charges": "+1/0", "above_valence_edge_in_hse06_ev": 2.95, "below_conduction_edge_in_hse06_ev": 2.23, "above_valence_edge_in_r2scan_ev": 2.25}, {"charges": "0/−1", "above_valence_edge_in_hse06_ev": 3.45, "below_conduction_edge_in_hse06_ev": 1.73, "above_valence_edge_in_r2scan_ev": 2.78}], "vertical_levels": [{"from_charge": "+2", "to_charge": "+1", "above_valence_edge_in_hse06_ev": 3.37, "below_conduction_edge_in_hse06_ev": 1.81}, {"from_charge": "+1", "to_charge": "+2", "above_valence_edge_in_hse06_ev": 1.3, "below_conduction_edge_in_hse06_ev": 3.88}, {"from_charge": "+1", "to_charge": "0", "above_valence_edge_in_hse06_ev": 4.03, "below_conduction_edge_in_hse06_ev": 1.16}, {"from_charge": "0", "to_charge": "+1", "above_valence_edge_in_hse06_ev": 1.85, "below_conduction_edge_in_hse06_ev": 3.33}, {"from_charge": "0", "to_charge": "−1", "above_valence_edge_in_hse06_ev": 4.67, "below_conduction_edge_in_hse06_ev": 0.51}, {"from_charge": "−1", "to_charge": "0", "above_valence_edge_in_hse06_ev": 2.33, "below_conduction_edge_in_hse06_ev": 2.85}], "u_by_charge_in_hse06_ev": {"+1": 0.69, "0": 0.5}, "states_in_hse06": [{"charge": "+2", "unpaired_electrons": 0, "lowest_of_the_charges_tried_at_fermi_levels": "below 2.26 eV", "formation_energy_in_r2scan_ev": 1.36, "correction_included_in_hse06_ev": 0.14, "bonds_of_the_added_Mo": "O at 1.82, O at 1.89, O at 1.93, O at 1.93, O at 1.93, O at 2.08, O at 2.59 Å", "unpaired_electrons_tried_in_either_method": [0], "starts": {"HSE06": 2, "r²SCAN": 7}, "largest_force_ev_per_angstrom": 0.026, "relaxed_positions_of_atoms_that_moved_over_0.15_angstrom": {"Hf1": [1.64, 8.75, 4.38], "Hf4": [4.81, 8.34, 5.89], "La21": [10.62, 7.1, 7.15], "La27": [7.22, 5.53, 1.5], "La36": [7.43, 7.27, 9.47], "O40": [9.6, 7.3, 1.82], "O43": [2.75, 4.92, 4.35], "O45": [3.17, 9.73, 5.46], "O46": [5.63, 6.69, 6.61], "O47": [8.24, 7.49, 7.19], "O51": [0.65, 7.45, 5.66], "O64": [0.74, 1.25, 4.44], "O72": [-0.08, 8.5, 3.3], "O75": [3.2, 7.21, 5.13], "O78": [9.54, 7.46, 4.81], "O86": [2.56, 2.34, 5.45], "O93": [1.83, 10.83, 3.33], "O104": [2.56, 7.93, 2.76], "O109": [3.63, 12.18, 4.49]}}, {"charge": "+1", "unpaired_electrons": 1, "carriers": "on or beside the defect", "lowest_of_the_charges_tried_at_fermi_levels": "above 2.26 eV and below 2.95 eV", "formation_energy_in_r2scan_ev": 3.09, "correction_included_in_hse06_ev": 0.0, "bonds_of_the_added_Mo": "O at 1.88, O at 1.96, O at 1.96, O at 1.98, O at 1.98, O at 2.03 Å", "atoms_with_most_spin": [{"atom": "Mo110", "spin": 0.77}], "other_minima": [{"uncorrected_energy_over_this_in_hse06_ev": 0.17, "unpaired_electrons": 1}], "unpaired_electrons_tried_in_either_method": [1], "starts": {"HSE06": 2, "r²SCAN": 11}, "largest_force_ev_per_angstrom": 0.013, "relaxed_positions_of_atoms_that_moved_over_0.15_angstrom": {"O60": [0.73, 10.54, 5.57], "O93": [1.81, 10.84, 3.31]}}, {"charge": "0", "unpaired_electrons": 2, "carriers": "on or beside the defect", "lowest_of_the_charges_tried_at_fermi_levels": "above 2.95 eV and below 3.45 eV", "formation_energy_in_r2scan_ev": 5.35, "bonds_of_the_added_Mo": "O at 1.91, O at 2.03, O at 2.05, O at 2.08, O at 2.10, O at 2.10 Å", "atoms_with_most_spin": [{"atom": "Mo110", "spin": 1.48}], "other_minima": [{"uncorrected_energy_over_this_in_hse06_ev": 0.09, "unpaired_electrons": 2}], "unpaired_electrons_tried_in_either_method": [0, 2], "starts": {"HSE06": 2, "r²SCAN": 12}, "largest_force_ev_per_angstrom": 0.013}, {"charge": "−1", "unpaired_electrons": 3, "carriers": "on or beside the defect", "lowest_of_the_charges_tried_at_fermi_levels": "above 3.45 eV", "formation_energy_in_r2scan_ev": 8.13, "correction_included_in_hse06_ev": 0.17, "bonds_of_the_added_Mo": "O at 2.02, O at 2.06, O at 2.10, O at 2.12, O at 2.14, O at 2.15 Å", "atoms_with_most_spin": [{"atom": "Mo110", "spin": 2.19}, {"atom": "O109", "spin": 0.14, "from_the_added_atom_angstrom": 2.0, "bonds": "Mo at 2.02, La at 2.33, La at 2.41, La at 2.54 Å"}, {"atom": "O93", "spin": 0.12, "from_the_added_atom_angstrom": 2.1, "bonds": "Mo at 2.14, Hf at 2.19, La at 2.57, La at 2.67, La at 2.67 Å"}, {"atom": "O60", "spin": 0.11, "from_the_added_atom_angstrom": 2.1, "bonds": "Mo at 2.10, Hf at 2.20, La at 2.56, La at 2.66 Å"}], "unpaired_electrons_tried_in_either_method": [1, 3], "starts": {"HSE06": 1, "r²SCAN": 12}, "largest_force_ev_per_angstrom": 0.012, "relaxed_positions_of_atoms_that_moved_over_0.15_angstrom": {"Hf1": [1.53, 8.74, 4.32], "Hf4": [4.78, 8.33, 5.87], "Hf6": [2.55, 2.41, 7.48], "La24": [8.06, 2.32, 7.34], "La27": [7.25, 5.42, 1.59], "La29": [11.18, 0.19, 5.39], "La31": [5.49, 2.79, 4.71], "La34": [9.57, 2.39, 13.71], "La36": [7.43, 7.24, 9.52], "La38": [5.98, 2.04, 10.71], "La39": [5.13, 4.7, 7.89], "O43": [2.72, 4.91, 4.37], "O44": [7.78, 3.21, 12.11], "O45": [3.13, 9.78, 5.33], "O46": [5.57, 6.64, 6.57], "O47": [8.22, 7.46, 7.26], "O49": [5.99, 12.46, 8.44], "O51": [0.58, 7.35, 5.6], "O52": [10.16, 9.41, 7.62], "O54": [4.59, 2.52, 6.89], "O58": [8.77, -0.12, 7.6], "O60": [0.54, 10.26, 5.55], "O63": [8.62, 4.78, 3.29], "O64": [-0.28, 2.05, 3.66], "O65": [9.73, 7.66, 9.73], "O68": [8.62, 1.68, 9.93], "O71": [0.02, 4.49, 2.7], "O72": [-0.17, 8.34, 3.22], "O75": [3.16, 7.25, 5.12], "O76": [6.44, 11.32, 10.97], "O77": [8.64, 5.69, 11.06], "O78": [9.49, 7.52, 4.87], "O80": [10.46, 10.51, 2.79], "O83": [0.54, 2.65, 8.04], "O84": [4.38, 9.32, 7.61], "O86": [1.71, 1.96, 5.45], "O93": [1.79, 10.53, 3.09], "O95": [7.02, 3.82, 9.25], "O100": [6.83, 4.07, 6.26], "O101": [5.42, 7.68, 3.82], "O104": [2.48, 7.78, 2.71], "O109": [3.82, 12.42, 4.43], "Mo110": [2.49, -0.03, 5.16]}}]}